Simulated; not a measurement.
{"formula": "Mg3Pd2Zn", "space_group": "P4/mmm", "property": "Bader charges", "method": {"name": "r²SCAN, with Bader's analysis of the density", "program": "our DFT code", "known_error": "In our tests on over 100 crystals, our DFT code's and VASP's mean charges of an element differed by 0.01 e in the median, and by about 0.3 e at most, in perchlorates, where our DFT code's match a calculation with all the electrons."}, "notes": ["A Bader charge is not an oxidation state: in a salt it's usually smaller, and in an alloy it also counts how the atoms share the space.", "Our own script averages the atoms' charges, and gives any maximum of the density on a bond between two like atoms of a non-metal or metalloid to those atoms.", "Electrons between the atoms, as in an electride, count as an atom's unless the density has a maximum there."], "structure": {"cell": {"a": 3.152, "c": 9.787}, "sites": [["Mg", "1a", 0, 0, 0], ["Mg", "2g", 0, 0, 0.3229], ["Pd", "2h", 0.5, 0.5, 0.1638], ["Zn", "1d", 0.5, 0.5, 0.5]], "relaxed_in": "r²SCAN", "starting_structure": "a calculated one from the Alexandria database"}, "values": {"mean_charges_e": {"Mg": 1.57, "Pd": -1.74, "Zn": -1.24}, "mean_basin_volumes_Å3": {"Mg": 5.8, "Pd": 27.1, "Zn": 25.8}}, "ground_state": {"method": "r²SCAN", "program": "our DFT code", "energy_above_hull_meV_per_atom": 30, "magnetic_order": "none"}, "run_times": {"this_property": ["Our DFT code, r²SCAN single point with Bader charges (6 atoms, 968 k-points): 13 s on 4 vCPUs (AMD EPYC)."]}}